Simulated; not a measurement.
{"formula": "HfNi", "space_group": "Cmcm", "property": "surface energy and work function", "of": {"face": "(0 1 0)", "termination": "Hf, with Ni at 0.55 Å beneath it as cut"}, "method": {"name": "r²SCAN on a slab", "program": "dft", "known_error": "In our r²SCAN tests, work functions were 0.2 eV too low on average and up to 0.7 (37 faces of 16 crystals), and five elements' mean surface energies within 21% of measurement; compounds' are untested."}, "notes": ["The slab has no spin, so any moment that Ni would take up at the face is left out.", "The surface stress is rough: in our test on one face of a metal, it went from 0.8 to 1.9 N/m with the mesh and the thickness.", "The cut breaks 30.8 Hf–Hf (3.38 Å) and 15.4 Hf–Ni (2.72 Å) bonds per nm², for the two new faces together.", "The slab is bare and stoichiometric. A learned potential (PET-OMat) chose its cut and starting positions, from which r²SCAN relaxed it. A reconstruction may have been missed, and no other thickness was tried.", "The values leave out spin–orbit coupling."], "values": {"surface_energy_J_per_m2": 1.81, "work_function_eV": 3.97, "tensile_surface_stress_averaged_over_directions_N_per_m": 2.0, "outer_atoms_move_out_from_slab_middle_A": {"Hf": -0.08}}, "structure": {"cell": {"a": 3.214, "b": 9.832, "c": 4.046}, "sites": [["Hf", "4c", 0, 0.1395, 0.25], ["Ni", "4c", 0, 0.4163, 0.25]], "relaxed_in": "r²SCAN", "starting_structure": "a calculated one from the Materials Project", "slab": {"atoms": 12, "thickness_A": 14.7, "surface_cell": {"a": 3.21, "b": 4.05, "gamma": 90.0}}}, "ground_state": {"method": "r²SCAN", "program": "dft", "energy_above_hull_meV_per_atom": 0, "magnetic_order": "none"}, "run_times": {"this_property": ["The learned potential PET-OMat, first guess at the structure, which DFT may not use (4 atoms): 9 s on 4 vCPUs (AMD EPYC).", "The learned potential PET-OMat, screening and relaxations of candidate slabs, 3 runs (at most 112 atoms): from 20 s (1 face) to 74 s (12 faces) on 16 vCPUs, summing to 2.5 min.", "r²SCAN relaxation in a fixed cell (12 atoms, 108 k-points, cell with vacuum, 5 steps): 15 s on 16 vCPUs (AMD EPYC).", "r²SCAN single point, 4 runs: from 25 s (4 atoms, 17×17×17 k-mesh) to 2.3 min (12 atoms, 238 k-points, cell with vacuum) on 4 vCPUs, summing to 5.4 min.", "r²SCAN relaxation in a fixed cell, 3 runs (cell with vacuum): from 42 s (16 atoms, 84 k-points, 4 steps) to 4.7 min (40 atoms, 36 k-points, 5 steps) on 16 vCPUs (Intel Xeon), summing to 9.2 min.", "r²SCAN single point, 4 runs: from 29 s (16 atoms, 289 k-points, cell with vacuum) to 3.2 min (40 atoms, 85 k-points, cell with vacuum) on 16 vCPUs, summing to 6.7 min.", "Together these used 5.3 vCPU-hours.", "These runs were for 4 cuts of its faces together."]}}